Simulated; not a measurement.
{"formula": "CsKIrF6", "space_group": "P312", "property": "orbital make-up of the electronic states", "method": {"name": "r²SCAN, with Löwdin's projections of the states", "program": "our DFT code", "known_error": "In our tests on 61 crystals, our DFT code and VASP agreed within 0.05 eV on a centre and 1 point on a share nine times in ten, but another choice of orbitals often changes a share by 10 to 60% of itself, and typically moves a centre by 0.1 eV, or by 0.3 for an early metal's d and 0.7 for a metal's p."}, "notes": ["Our DFT code projects the states on free atoms' orbitals, made orthogonal by Löwdin's method, and our own script averages over energy, so counts and shares are approximate.", "A shell's centre is the mean energy of the middle 80% of its filled states, over all its element's atoms, and its marks are the means around their 10% and 90% points. Its count includes its share of the bonds, so a formally empty shell has one too.", "What a shell has below the lowest energy that is counted, as in the 2s bands of N, O and F, is left out, so its count can be short.", "Energies are from the valence-band top, and states are counted down to −12 eV, or −17 for Cs 5p and K 3p. A shell may have gaps between its marks, so its centre is a mean and needn't be a level. Weight in a distant band can pull a mark far out, and the centre too.", "The shares of the highest filled and the lowest empty state are means over any states that are degenerate with them. Those within 0.3 eV can differ, since a flatter band nearby can outweigh that state.", "The rest of the states lies in shells that aren't named, such as most elements' outer s, or in no orbital, as between the atoms. Most metals' empty p shells aren't projected on, so their neighbours' counts and shares take in part of that weight.", "The empty d shell of Cs isn't projected on, so the other atoms' shares take in part of that weight.", "These states are calculated without spin–orbit coupling, which would split Cs 5p and Ir 5d.", "The remaining notes are on the crystal's structure and ground state.", "With spin–orbit coupling a gap in r²SCAN is usually too narrow, so it needn't be nearer the real one than the gap without.", "The magnetic orders were compared without spin–orbit coupling, which is strong on Ir, and can change which is lowest.", "r²SCAN can choose the wrong magnetic order, or give one to a crystal that really has none."], "caution": "The crystal's structure or ground state is in some doubt; see the notes after the results.", "structure": {"cell": {"a": 6.277, "c": 5.908}, "sites": [["Cs", "1a", 0, 0, 0], ["K", "1d", "1/3", "2/3", 0.5], ["Ir", "1f", "2/3", "1/3", 0.5], ["F", "6l", 0.4128, 0.0782, 0.6891]], "relaxed_in": "r²SCAN", "starting_structure": "a calculated one from the Alexandria database"}, "values": {"filled_shells": {"Cs 5p": {"electrons_per_atom": 6.0, "centre_eV": -7.05, "lower_mark_eV": -7.4, "upper_mark_eV": -5.8}, "K 3p": {"electrons_per_atom": 6.0, "centre_eV": -12.22, "lower_mark_eV": -12.3, "upper_mark_eV": -12.2}, "Ir 5d": {"electrons_per_atom": 6.4, "centre_eV": -3.22, "lower_mark_eV": -6.8, "upper_mark_eV": 0.0}, "F 2p": {"electrons_per_atom": 5.6, "centre_eV": -4.4, "lower_mark_eV": -6.5, "upper_mark_eV": -2.9}}, "shares_within_0.3_eV_of_the_valence_band_top_percent": {"Ir 5d": 66, "F 2p": 32, "the rest": 2}, "shares_within_0.3_eV_of_the_conduction_band_bottom_percent": {"Ir 5d": 72, "F 2p": 26, "the rest": 1}, "shares_of_the_highest_filled_state_percent": {"Ir 5d": 66, "F 2p": 33, "the rest": 1}, "shares_of_the_lowest_empty_state_percent": {"Ir 5d": 73, "F 2p": 25, "the rest": 2}, "other_spins_edge_below_the_valence_band_top_eV": 0.29, "other_spins_edge_above_the_conduction_band_bottom_eV": 2.73, "top_and_bottom_have_opposite_spins": false}, "ground_state": {"method": "r²SCAN", "program": "our DFT code", "energy_above_hull_meV_per_atom": 53, "magnetic_order": "ferromagnetic", "kind_of_order_is_decided_in_this_method": false}, "notes_on_the_results": {"notes": ["The highest energy at which Cs 5p holds most of the states is −7.08 eV, and the next band begins 0.10 eV above that. The highest energy at which K 3p holds most of the states is −12.18 eV, and the next band begins 4.65 eV above that.", "The remaining notes are on the crystal's structure and ground state.", "The magnetic order is undecided, since the lowest states are too close to rank with confidence.", "The gap depends on the order: in r²SCAN and on the same k-points, another state, with opposed spins and no net moment, has a gap that is 0.06 eV wider.", "Without a U, the gap in r²SCAN of a compound with moments on an open d shell can be several times too narrow.", "Spin–orbit coupling takes the ground state's largest spin moment from 0.53 to 0.32 μB."]}, "run_times": {"this_property": ["Our DFT code, r²SCAN single point with density of states (9 atoms, 180 k-points, 10×10×10 k-mesh for the density of states, spin-polarised): 18 s on 16 vCPUs (AMD EPYC)."]}}